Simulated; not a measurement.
{"formula": "Ti3Ni4Zn", "space_group": "R-3m", "property": "Bader charges", "method": {"name": "r²SCAN, with Bader's analysis of the density", "program": "our DFT code", "known_error": "In our tests on over 100 crystals, our DFT code's and VASP's mean charges of an element differed by 0.01 e in the median, and by about 0.3 e at most, in perchlorates, where our DFT code's match a calculation with all the electrons."}, "notes": ["A Bader charge is not an oxidation state: in a salt it's usually smaller, and in an alloy it also counts how the atoms share the space.", "Our own script averages the atoms' charges, and gives any maximum of the density on a bond between two like atoms of a non-metal or metalloid to those atoms.", "Electrons between the atoms, as in an electride, count as an atom's unless the density has a maximum there."], "values": {"mean_charges_e": {"Ti": 1.4, "Ni": -1.03, "Zn": -0.07}, "mean_basin_volumes_Å3": {"Ti": 9.6, "Ni": 15.3, "Zn": 13.3}}, "structure": {"cell": {"a": 4.17, "c": 20.576}, "sites": [["Ti", "3a", 0, 0, 0], ["Ti", "6c", 0, 0, 0.2442], ["Ni", "6c", 0, 0, 0.1205], ["Ni", "6c", 0, 0, 0.3676], ["Zn", "3b", 0, 0, 0.5]], "relaxed_in": "r²SCAN", "starting_structure": "a calculated one from the Alexandria database"}, "ground_state": {"method": "r²SCAN", "program": "our DFT code", "energy_above_hull_meV_per_atom": 30, "magnetic_order": "none"}, "run_times": {"this_property": ["Our DFT code, r²SCAN single point with Bader charges (8 atoms, 864 k-points): 34 s on 4 vCPUs (AMD EPYC)."]}}